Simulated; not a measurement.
{"fragment": "AlCl", "formula": "AlCl", "face": "Rh(211)", "about": "Part of a network of reactions for the thermal atomic layer deposition of Rh on itself. The slab was cut from the crystal at rev-vdW-DF2's lattice (a = 3.811 Å), and is 8.4 Å thick, with its lowest 50% of atoms held. It has (111) terraces three atoms wide, between (100) steps. In rev-vdW-DF2's tests of this slab with Cl, CO and an adatom, a finer k-mesh than the energies' moved an energy of adsorption by up to 0.02 eV (1.3%), a wider cell (where the site was the same) by 0.006 eV (0.4%), and more held layers by 0.03 eV (1.7%), where the percentages are of those energies' mean size. The clean slab has no moment in rev-vdW-DF2, but r²SCAN+rVV10 has a magnetic state that is 2 meV an atom lower, which isn't used.", "method": "Plane-wave PAW DFT. rev-vdW-DF2 made the structures and vibrations, from starts that learned potentials proposed, and r²SCAN+rVV10, optB88-vdW and RPBE are single points on those structures. optB88-vdW is close kin to rev-vdW-DF2, so their agreement shows little, and RPBE has no dispersion, so it binds large fragments too weakly. A star marks what is adsorbed. Each fragment is alone in its cell on a clean face, where a film that grows is crowded and rough. Energies are electronic, with no zero-point energy unless they say so. The slab is Rh72, with its lowest 36 atoms held, in a cell of 1.07 nm² by 25 Å, with a dipole correction. Its k-mesh is 2×2 shifted for structures and 3×3 for energies, which are extrapolated from a Gaussian smearing of 0.2 eV. Each energy had a search for lower electronic states. rev-vdW-DF2's also tested for a magnet, and the other methods have spin only where it found one. Free molecules and solids were relaxed in rev-vdW-DF2 too, in cells and meshes of their own, and each method has one cutoff for them and the slab. Atoms count as bonded within 1.22 times the sum of their covalent radii plus 0.1 Å, and hollows of different stacking aren't told apart. Wavenumbers are with the slab held still, so by the reduced mass the stretch of a bond to one of its atoms is too low, by up to about half where that atom is much the lighter.", "search": "The learned potential PET-MAD relaxed 40 starts, which were made by docking it at random sites. It then tried 16 changes to the lowest. Another learned potential relaxed 48 more starts. DFT relaxed 3 of the proposed structures.", "known_errors": ["Against 9 binding energies of H, O and small molecules on Ru, Rh and Ir, derived from measurements, the mean absolute error was 0.33 eV (29% of the mean size) in rev-vdW-DF2, 0.49 (43%) in r²SCAN+rVV10, 0.33 (29%) in optB88-vdW and 0.29 (25%) in RPBE. In rev-vdW-DF2, all of them were too strong. RPBE's error is mostly that of NH₃ and two alkanes, which it binds too weakly or not at all. In rev-vdW-DF2, 7 differences between them of over 0.2 eV (0.61 on average) were 25% off, and 100% had the right sign. So rev-vdW-DF2 missed our pass mark (0.2 eV and 25%, with differences under 50% off and 85% right in sign). Trends between faces are barely tested. No measured case had a halogen, a precursor or a large ligand, or was on Mo or a compound.", "In all 26 whole reactions that were checked against tabulated enthalpies (of metal halides, carbonyls and RuO₄), all four methods put the way from the gaseous precursor to the film too far uphill, by a mean 1.6 to 1.9 eV a molecule (47% to 57% of the mean size). Their spread doesn't show this error, and how it's shared among the steps is unknown.", "A random 75 early fragments were searched again, about three times as hard and from another seed. In rev-vdW-DF2 that found a state over 0.1 eV lower (3% of a mean formation energy) in 6 of them, by at most 0.8 eV. The larger ones among them had had about 50 to 65 starts on PET-MAD, where later ones have 112."], "first_starts_that_became_something_else_on_PET-MAD": {"Al* + Cl*": 1}, "adsorption_energy_eV": {"reaction": "AlCl(g) → AlCl*", "rev-vdW-DF2": -4.04, "r²SCAN+rVV10": -4.69, "optB88-vdW": -3.96, "RPBE": -3.5, "range": "1.19 eV, 29% of their mean size (0.73 eV without RPBE)", "signs": "agree"}, "formation_energy_eV": {"reaction": "Al(solid) + HCl(g) → AlCl* + 0.5 H2(g)", "rev-vdW-DF2": -3.65, "r²SCAN+rVV10": -3.93, "optB88-vdW": -3.76, "RPBE": -3.16, "range": "0.77 eV, 21% of their mean size (0.28 eV without RPBE)", "signs": "agree"}, "desorption": {"about": "Whole, by detailed balance with an ideal gas, assuming that every collision sticks with no barrier, on 15 sites a nm². It may react sooner. The adsorbate's atoms vibrate harmonically on a rigid slab, with imaginary modes and those under 50 cm⁻¹ raised to that, which understates the entropy of what is loosely bound.", "°C": [200, 300, 400], "rev-vdW-DF2_zero_point_change_on_adsorbing_eV": 0.04, "free_energy_of_adsorption_at_10_Pa_eV": {"rev-vdW-DF2": [-2.86, -2.63, -2.39], "r²SCAN+rVV10": [-3.51, -3.28, -3.05], "optB88-vdW": [-2.78, -2.54, -2.31], "RPBE": [-2.32, -2.08, -1.85]}, "log10_rate_constant_per_s": {"rev-vdW-DF2": [-26.5, -19.1, -14.0], "r²SCAN+rVV10": [-33.4, -24.9, -18.9], "optB88-vdW": [-25.6, -18.4, -13.4], "RPBE": [-20.7, -14.4, -9.9], "range": [12.7, 10.5, 9.0], "range_without_RPBE": [7.8, 6.5, 5.5]}}, "in_rev-vdW-DF2": {"bonded": "Al to 5 Rh", "bonds_to_the_slab_Å": {"Al1–Rh(s)": [2.53, 2.53, 2.6, 2.6, 2.76]}, "own_bonds_Å": {"Al1–Cl2": 2.12}, "bader_charge_e": 1.13, "bader_charges_e": {"Al1": 1.92, "Cl2": -0.79}, "work_function_eV": {"clean": 5.15, "with_it": 5.57}, "d_band_centre_of_the_bonded_atoms_when_clean_eV": -1.76, "largest_move_of_a_slab_atom_Å": 0.04, "wavenumbers_cm-1": "41 47 165 175 189 519", "poses_and_their_eV_above_it_on_the_structures_mesh": [["Al to 5 Rh", 0.0], ["Al to 4 Rh", 0.45]], "structure_Å": "Al1 0.00 0.00 0.74; Cl2 0.51 0.60 2.71; Rh(s) -0.96 1.00 -1.37; Rh(s) 1.17 -0.74 -1.37; Rh(s) 1.49 1.83 -0.68; Rh(s) -2.37 -0.77 0.01; Rh(s) -0.29 -2.48 0.01"}, "run_times": ["a search for a fragment's poses with the learned potential PET-MAD (74 atoms): 142 s on 16 vCPUs (AMD EPYC).", "relaxations with a learned potential, and not DFT (74 atoms): 3 s on one shared H100.", "rev-vdW-DF2 relaxation of a slab, 4 runs (72 to 74 atoms): 34 to 311 s each on 16 vCPUs (AMD EPYC, Intel Xeon).", "rev-vdW-DF2 single point on a slab, with a search for lower electronic states, 3 runs (72 to 74 atoms): 25 to 363 s each on 16 vCPUs (AMD EPYC).", "r²SCAN+rVV10 single point on a slab, with a search for lower electronic states, 2 runs (72 to 74 atoms): 122 to 143 s each on 16 vCPUs (AMD EPYC).", "optB88-vdW single point on a slab, with a search for lower electronic states, 2 runs (72 to 74 atoms): 38 to 74 s each on 16 vCPUs (AMD EPYC, Intel Xeon).", "RPBE single point on a slab, with a search for lower electronic states, 2 runs (72 to 74 atoms): 29 to 48 s each on 16 vCPUs (AMD EPYC).", "rev-vdW-DF2 force constants of an adsorbate by finite differences in the DFT code (74 atoms): 178 s on 16 vCPUs (AMD EPYC)."]}